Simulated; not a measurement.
{"property": "binding of a point defect to a dislocation", "host": "GaP", "host_structure": "zinc-blende", "dislocation": "Lomer edge dislocation", "burgers_vector": "1/2⟨110⟩, 3.86 Å long", "line": "⟨110⟩", "glide_plane": "{001}", "core": "Ga core", "form": "5/7 ring (rings as seen along the line)", "defect": "In in place of P", "series": ["Substitutes for P, and its vacancy, at the Lomer edge dislocation (Ga core) in GaP, by defect", "In in place of P at the dislocations of GaP, by dislocation"], "definition": "The defect's energy in the perfect crystal less that at its best place found at the core, each over the same cell without it, so that a positive value means attraction. The defect is defined by the atoms added and removed, and may take any shape. The main value has the Fermi level at the middle of each method's own gap, and on each side the charge that HSE06 makes stable there, among those found. The cores' own bands keep their filling. The guest has left its site and is bonded to P, as when it changes places with a neighbour, both at the core and in the perfect crystal. No start had the guest and that neighbour far apart, which may be lower still.", "cell": "A periodic cell of 560 atoms, 15.4 Å long along the line, has two straight dislocations of opposite sign. Each lies 19 Å from the nearest other, and the cell was strained to cancel its mean stress, except along the line. The two cores are chemically unlike, and can carry opposite charges, which shifts each one's electrostatic potential. One dislocation takes the defect.", "method": "Plane-wave PAW DFT in our DFT code, at 0 K, with no vibrations or spin–orbit coupling. Every run has a cutoff of 330 eV (the middle of its fade, and below the program's default for many elements) and Gaussian smearing of 0.01 eV. r²SCAN relaxed the structures, at its own lattice. The values in HSE06 and a dielectric-dependent r²SCAN hybrid (10.7% exact exchange, which is 1/ε∞ in r²SCAN) are single points on those. Each supercell's energy follows our DFT code's search for lower electronic states, magnetic ones included. The reference is a perfect supercell of 576 atoms with the same length along the line. Forces are under 0.02 eV/Å, at the k-point (¼, ¼, ¼). Charged cells have Kumagai and Oba's correction, with r²SCAN's static permittivity (a mean of 11.4), and the two cells are aligned by the potential at the atoms farthest from the cores. A charge counts only where our own test finds its carriers bound to the defect, and not spread through the cell or along a core. A carrier that only a hybrid's own relaxation would trap is missed.", "search": "At the core the learned potential PET-MAD made 54 relaxations, from unlike sites and from random leaps. At each charge of the main search another learned potential relaxed 34 starts. DFT relaxed 33 structures: the lowest of those and some sites picked for their strain or bonding, and at other charges its own lowest and some with a bond opened, and some in which the guest had changed places with a neighbour, on selected bonds only. The perfect crystal was searched likewise, with 19 in DFT, some from such a change of places.", "known_errors": "This kind of calculation missed its small check against measurements. In Si, r²SCAN binds neutral O 44% and neutral B 90% more strongly than measured, and neutral Au 53% more weakly, though measurements average over sites. A weaker check of sites, mostly against images of nitride alloys, passed with 9 of 10: in eight cases in GaN, AlN and diamond (four from one experiment) r²SCAN puts the solute on the observed side of the core, as its size alone would, and in GaN it picks the dislocation that gathers more Al, but not the one that gathers more Mg. Binding energies in other hosts, and the charge levels, are unchecked. In 15 repeats, a cell with 1.8 times the atoms changed r²SCAN's binding by 0.025 eV (3%) on average, and by up to 0.08 eV (20%) for a charged dopant in GaAs. In 5, a longer line changed it by 0.016 eV (1%) on average. In 29 random cases, two searches from different seeds, one twice as wide and neither with exchanges of atoms, gave main values within 0.05 eV in 25. For a vacancy and an interstitial in SiC they differed by 0.6 and 0.7 eV (19 and 66%). In 6 cases the energy at some charge differed by over 0.1 eV, so the other charges and the levels are less sure. On 67 bindings in 14 semiconductors, r²SCAN in VASP differed by 0.024 eV (2%) on average, and at most by 0.18 eV (43%), for Cu in InP. That leaves out five in which VASP ended in another spin state, and those in which it gave no value. In 58 tests of r²SCAN, PBEsol and RPBE on small cells, these settings gave forces within 0.5% of those at 600 eV with the default cores.", "doubts": ["A charged defect's binding here includes the electrostatic potential of a charged line, which depends on the distance to the other core, and in a real crystal on its screening.", "Some of these results are doubtful; see the notes after them."], "charge": {"at_the_core": -1, "in_the_perfect_crystal": -1}, "binding_energy_eV": {"r²SCAN": 1.74, "HSE06": 1.8, "dielectric-dependent r²SCAN hybrid": 1.77}, "agreement": "All find attraction. They span 0.06 eV, or 3% of their mean size.", "by_charge": {"+3": {"r²SCAN at the core": "not calculated", "r²SCAN in the perfect crystal": "4 Ga at 2.65–2.84 Å, 1.0 μB, and metastable, as freeing carriers to a band gains 0.27 eV"}, "+2": {"r²SCAN at the core": "2 Ga at 2.68 Å, 0.0 μB", "r²SCAN in the perfect crystal": "4 Ga at 2.54–2.88 Å, 0.0 μB, and metastable, as freeing carriers to a band gains 0.14 eV"}, "+1": {"r²SCAN at the core": "3 Ga at 2.69–2.92 Å, 1.0 μB", "r²SCAN in the perfect crystal": "4 Ga at 2.64 Å, 3.0 μB", "binding_eV": {"r²SCAN": 1.84, "HSE06": 1.98}}, "0": {"r²SCAN at the core": "4 Ga at 2.65–2.87 Å, 0.0 μB", "r²SCAN in the perfect crystal": "3 P + 1 Ga at 2.47–2.80 Å, 0.0 μB", "binding_eV": {"r²SCAN": 1.91, "HSE06": 2.02}}, "−1": {"r²SCAN at the core": "3 P + 1 Ga at 2.62–2.71 Å, 1.0 μB", "r²SCAN in the perfect crystal": "3 P + 1 Ga at 2.51–2.61 Å, 1.0 μB", "binding_eV": {"r²SCAN": 1.74, "HSE06": 1.8}}, "−2": {"r²SCAN at the core": "1 Ga + 3 P at 2.57–2.66 Å, 0.0 μB", "r²SCAN in the perfect crystal": "1 Ga + 3 P at 2.48–2.54 Å, 0.0 μB", "binding_eV": {"r²SCAN": 1.69, "HSE06": 1.76}}}, "charge_levels": {"about": "Transitions between the charges that count, in eV above the perfect crystal's valence edge, so with no shallow, hydrogen-like ones. HSE06 has only the charges that r²SCAN makes stable, or nearly so, in or near its gap, at the core or in the crystal. The core's are given only within the window in which the clean core stays neutral, as judged by the clean array's bands and by opening a bond to trap two carriers.", "r²SCAN": {"crystal's_gap": 1.85, "in_the_perfect_crystal": {"+1/0": 0.39, "0/−1": 0.57, "−1/−2": 1.13}, "window": [0.34, 1.14], "at_the_core": {"0/−1": 0.75}, "binding_eV_with_the_Fermi_level_at_the_window's_ends": [1.86, 1.73]}, "HSE06": {"crystal's_gap": 2.23, "in_the_perfect_crystal": {"+2/+1": 0.09, "+1/0": 0.65, "0/−1": 0.85, "−1/−2": 1.41}, "window": [0.5, 1.59], "at_the_core": {"+2/0": 0.61, "0/−1": 1.06, "−1/−2": 1.45}, "binding_eV_with_the_Fermi_level_at_the_window's_ends": [2.09, 1.76]}}, "by_place": {"about": "r²SCAN's binding at each unlike place that it relaxed, with the charge 0 there and in the perfect crystal. In the crystal the guest has changed places with a neighbour, so a place where it has kept its site is omitted, unless that is the best. Where the guest has left its site, x and y are its own, and the volume is that site's. ", "columns": ["x from the core's middle (Å)", "y", "the clean site's volume (% over the crystal's)", "nearest atoms", "binding (eV)"], "rows": [[0.0, 2.0, 24.3, "4 Ga at 2.65–2.87 Å", 1.91], [0.0, 4.0, 24.3, "3 P + 1 Ga at 2.59–2.89 Å", 1.91], [-2.3, 1.2, 24.3, "3 P + 1 Ga at 2.53–2.63 Å", 1.41]]}, "structures_in_r²SCAN": {"about": "Of the main states. Atoms are given in Å from the guest, with z along the line, and at the core y normal to {001}. The crystal's nearest neighbours are 2.36 Å apart. A Löwdin charge depends on its basis, and suits only a comparison of the two places.", "clean_core": {"period_ang": 3.86, "in_7.71_ang_of_line": {"rings_of_3_4_5_or_7_atoms": {"5": 4, "7": 4}, "atoms_without_their_four_usual_neighbours": {"Ga bonded to 1 Ga and 3 P": 4}}, "shortest_and_longest_bonds_ang": {"Ga–P": [2.27, 2.62], "Ga–Ga": [2.42, 2.42]}, "least_and_greatest_bond_angle_deg": [99, 133]}, "at_the_core": {"ang_from_the_core's_middle": 3.9, "side": "away from the extra half-plane (stretched)", "clean_site's_Voronoi_volume_percent_over_the_crystal's": 24.2, "clean_site's_neighbours": {"Ga": 4}, "electron's_potential_energy_at_the_clean_site_over_the_far_atoms'_eV": -0.1, "nearest_atoms": "3 P + 1 Ga at 2.62–2.71 Å", "ang_off_its_site": 2.38, "host_atoms_that_moved_over_0.3_bonds": 1, "Lowdin_charge_e": 0.3, "moment_added_to_the_cell_muB": 1.0, "guest's_Hirshfeld_moment_muB": 0.18, "charge_correction_eV": 0.06, "shape": "The guest has left its site and is bonded to P, as when it changes places with a neighbour. The clean site is the one that it has left.", "atoms": ["In 0.00 0.00 0.00", "P -2.09 1.58 -0.09", "P 2.09 1.58 -0.09", "P 0.00 -1.63 -2.07", "Ga 0.00 -1.86 1.97", "Ga 0.00 0.02 3.67", "Ga 0.00 -0.07 -3.94", "Ga -1.98 2.96 1.85", "Ga 1.98 2.96 1.85", "Ga -2.36 -2.73 1.84", "Ga 2.36 -2.73 1.84", "Ga -1.97 2.95 -2.03", "Ga 1.97 2.95 -2.03", "Ga -4.10 0.21 -0.07", "Ga 4.10 0.21 -0.07", "Ga -2.37 -2.71 -2.01", "Ga 2.37 -2.71 -2.02"]}, "in_the_perfect_crystal": {"nearest_atoms": "3 P + 1 Ga at 2.51–2.61 Å", "ang_off_its_site": 2.36, "host_atoms_that_moved_over_0.3_bonds": 1, "Lowdin_charge_e": 0.33, "moment_added_to_the_cell_muB": 1.0, "guest's_Hirshfeld_moment_muB": 0.23, "charge_correction_eV": 0.07, "shape": "The guest has left its site and is bonded to P, as when it changes places with a neighbour.", "atoms": ["In 0.00 0.00 0.00", "P 1.19 -0.83 2.04", "P 1.18 -0.82 -2.06", "P -2.38 -0.82 -0.01", "Ga -0.01 2.61 -0.02", "Ga -1.16 3.10 1.96", "Ga 2.29 3.10 -0.02", "Ga -1.15 3.13 -1.99", "Ga 1.13 -3.17 1.94", "Ga 0.00 0.01 3.89", "Ga -2.26 -3.16 -0.01", "Ga 1.13 -3.16 -1.96", "Ga 3.38 0.01 1.94", "Ga -3.39 0.01 1.94", "Ga 0.00 0.02 -3.91", "Ga 3.38 0.01 -1.97", "Ga -3.39 0.02 -1.97"]}}, "notes_on_the_results": {"doubts": ["So whatever happens over about 5 Å from a core may owe more to the cell than to a lone dislocation."]}, "run_times": ["r²SCAN relaxation of the host alone in the dipole's cell, with a search for lower electronic states, in our DFT code (560 atoms): 37 s on one H200.", "a search of a defect's sites and shapes, with the learned potential PET-MAD, 2 runs (560 to 576 atoms): 190 to 530 s each on 16 vCPUs (AMD EPYC, Intel Xeon).", "r²SCAN relaxation of the defect in the dipole's cell, with a search for lower electronic states, in our DFT code, 33 runs (560 atoms): 43 to 314 s each on one H100.", "relaxations with a learned potential, and not DFT, 11 runs (560 to 576 atoms): 3 to 9 s each on one shared H100.", "r²SCAN relaxation of the host after the guest has left, in the dipole's cell, with a search for lower electronic states, in our DFT code, 4 runs (560 atoms): 41 to 50 s each on one H100.", "HSE06 single point of the defect in the dipole's cell, with a search for lower electronic states, in our DFT code, 5 runs (560 atoms): 85 to 95 s each on one H100.", "HSE06 single point of the host alone in the dipole's cell, with a search for lower electronic states, in our DFT code (560 atoms): 84 s on one H200.", "r²SCAN relaxation of carriers that the clean core traps, in the dipole's cell, with a search for lower electronic states, in our DFT code (560 atoms): 41 s on one H200.", "HSE06 single point of carriers that the clean core traps, in the dipole's cell, with a search for lower electronic states, in our DFT code (560 atoms): 81 s on one H100.", "r²SCAN relaxation of carriers that the clean core traps, in the dipole's cell, with a search for lower electronic states, in our DFT code (560 atoms): 63 s on one H100.", "dielectric-dependent r²SCAN hybrid single point of the defect in the dipole's cell, with a search for lower electronic states, in our DFT code (560 atoms): 110 s on one H100.", "dielectric-dependent r²SCAN hybrid single point of the host alone in the dipole's cell, with a search for lower electronic states, in our DFT code (560 atoms): 104 s on one H200.", "r²SCAN relaxation of the host alone in the perfect supercell, with a search for lower electronic states, in our DFT code (576 atoms): 35 s on one H200.", "r²SCAN relaxation of the defect in the perfect supercell, with a search for lower electronic states, in our DFT code, 19 runs (576 atoms): 42 to 548 s each on one H100.", "HSE06 single point of the defect in the perfect supercell, with a search for lower electronic states, in our DFT code, 6 runs (576 atoms): 90 to 145 s each on one H100.", "HSE06 single point of the host alone in the perfect supercell, with a search for lower electronic states, in our DFT code (576 atoms): 79 s on one H200.", "dielectric-dependent r²SCAN hybrid single point of the defect in the perfect supercell, with a search for lower electronic states, in our DFT code (576 atoms): 119 s on one H100.", "dielectric-dependent r²SCAN hybrid single point of the host alone in the perfect supercell, with a search for lower electronic states, in our DFT code (576 atoms): 112 s on one H200."]}